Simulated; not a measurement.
{"series": "one dangling bond's passivants (at H109, a dangling bond on Ge, backed by three Si) in a stack of SiO₂ on relaxed Si₀.₇₅Ge₀.₂₅(001), by the passivant", "what_changes": "the passivant", "about": "These values are gathered from the members' own records, and the series may have further members that aren't given here. A pair of members is compared in the methods that have both. The methods disagree on it if two put it in opposite orders, each by more than any stated margin, and it's otherwise too close to tell if one is within that margin. Signs are counted likewise. A percentage is null where the mean size is within the margin. Agreement between methods doesn't show that they're right.", "quantities": [{"quantity": "the binding energy against the free atoms or radicals, in eV, with the Fermi level at mid-gap in Si₀.₇₅Ge₀.₂₅", "methods_and_checks": ["Plane-wave PAW DFT, with waves that fade out about a cutoff of 510 eV and end at 561, the one k-point (¼, ¼, ¼) and 0.01 eV of Gaussian smearing. The meta-GGA r²SCAN and the screened hybrid HSE06 each relaxed all the atoms, at a fixed lattice. The learned potential PET-MAD proposed the forms. Each defect is in its lowest held charge, and a group such as OH is whole unless a note says otherwise. A layer's band edges are calculated apart, in the same functional on a k-mesh, and lined up by the potential at its inner atoms. They are the bulk material's, and lack a thin layer's confinement, though a monolayer's are those of the lone sheet. A crystal's have r²SCAN's shift from spin–orbit coupling, which nothing else has, and a glass's lie in the tails of its bands. Against 10 measured activation energies of H₂'s reaction with dangling bonds and of the H's loss, with zero-point terms, HSE06 was 0.35 eV off on average (16% of their size). That missed our marks, but beat predicting no change between like cases. The others' mean misses were: HISS 0.36 eV (17%), r²SCAN 0.39 eV (18%). At the Si and Ge of a channel, its barriers counted from H₂ in the gas were on average 0.33 eV too low (21%), and its energies to free an H atom 0.48 eV too high (18%). Some of the measured barriers count from H₂ dissolved in the oxide, which could move that first error by 0.1 eV (6%) either way. Those are all in Si, SiGe, SiC or SiO₂, and no other material's, passivant's or step's energy was checked. r²SCAN's anharmonic X–H stretches were on average 2.6% from 12 measured ones, some of them on free surfaces. That failed our check, as it did no better between like cases than predicting no change. Against 10 measured levels of dangling bonds at Si and SiC under SiO₂, HSE06 was 0.58 eV off on average (28% of the gap). That failed our check, as it did no better between like cases than predicting no change. On Si its +1/0 levels were on average 0.31 eV too low (28%), and its 0/−1 levels 0.13 eV too high (12%). On SiC those of a C adatom over a second-layer C, which may not be the measured centre, were 2.01 eV too high (62%). Against 46 measured levels of main-group defects in bulk crystals, placed in the middle of such stacks' channels, HSE06 gave a value for 43, and was 0.13 eV off on average (7% of the gap). That missed our marks, but beat predicting no change between like cases. Against 24 measured levels of transition metals placed likewise, HSE06 was 0.18 eV off on average (13% of the gap). That passed our check. Against 9 measured levels in insulators, which are less surely assigned, HSE06 gave a value for 7, and was 0.54 eV off on average (8% of the insulator's calculated gap), mostly too low. That missed our marks, but beat predicting no change between like cases. Against 36 measured valence offsets at insulators, HSE06 was 0.73 eV off on average (36% of their size), mostly too low. That missed our marks, but beat predicting no change between like cases. HSE06's isotropic hyperfine couplings were a median of 22% from 9 measured ones. That missed our marks, but beat predicting no change between like cases. On SiO₂ on relaxed Si₀.₇₅Ge₀.₂₅(001): The alloy's order has two planes of pure Si and two of half Ge in turn, which a trend with depth will follow."], "members": [{"member": "Cl", "note": "At mid-gap HSE06 has the charge −1 when bare, and 0 with the passivant. The stack was built round an H atom at this site, so a larger passivant may have less room than one that was there as the insulator grew.", "HSE06": 2.89, "HISS": 3.14, "r²SCAN": 2.98}, {"member": "F", "note": "At mid-gap HSE06 has the charge −1 when bare, and 0 with the passivant. The stack was built round an H atom at this site, so a larger passivant may have less room than one that was there as the insulator grew.", "HSE06": 4.55, "HISS": 4.83, "r²SCAN": 4.64}, {"member": "H", "note": "At mid-gap HSE06 has the charge −1 when bare, and 0 with the passivant.", "HSE06": 3.1, "HISS": 3.36, "r²SCAN": 3.05}, {"member": "OH", "note": "At mid-gap HSE06 has the charge −1 when bare, and 0 with the passivant. The stack was built round an H atom at this site, so a larger passivant may have less room than one that was there as the insulator grew. In HSE06's charge −1 the passivant has left the defect's own atoms, and bonds to Si4. In HSE06's charge −2 the passivant has left the defect's own atoms, and bonds to Si4. With the passivant: In HSE06's charge −1 and −2 every held start rebonded, so that the defect left the site at which it was made, or spread into the glass. A level to a charge that stayed includes that rearrangement, which needn't be undone when the carrier returns. With the passivant: In HSE06's charge −1 and −2 the defect's rebonding has left Ge5 short of a bond, about 5 Å away and 0.5 Å into the Si₀.₇₅Ge₀.₂₅ from interface 2, relaxed Si₀.₇₅Ge₀.₂₅(001) under SiO₂. A carrier on such an atom counts as staying at the defect, but the place given and the model of the images don't follow it there. ", "HSE06": 3.45, "HISS": 3.7, "r²SCAN": 3.48}], "agreement": {"margin": 0.05, "all methods": {"on_each_member's_sign": {"agree": 4, "disagree": 0}, "on_each_pair's_order": {"agree": 6, "disagree": 0}}, "HISS against HSE06": {"on_each_member's_sign": {"agree": 4, "disagree": 0}, "on_each_pair's_order": {"agree": 6, "disagree": 0}, "mean_difference": 0.26, "mean_absolute_difference_as_percent_of_the_mean_size": 7.4, "mean_absolute_difference_in_changes_between_members_as_percent_of_their_mean_size": 1.9}, "r²SCAN against HSE06": {"on_each_member's_sign": {"agree": 4, "disagree": 0}, "on_each_pair's_order": {"agree": 6, "disagree": 0}, "mean_difference": 0.04, "mean_absolute_difference_as_percent_of_the_mean_size": 1.9, "mean_absolute_difference_in_changes_between_members_as_percent_of_their_mean_size": 9.0}}}, {"quantity": "the energy that passivation takes up, in eV, with atoms exchanged with their elements and the Fermi level at mid-gap in Si₀.₇₅Ge₀.₂₅", "methods_and_checks": ["Plane-wave PAW DFT, with waves that fade out about a cutoff of 510 eV and end at 561, the one k-point (¼, ¼, ¼) and 0.01 eV of Gaussian smearing. The meta-GGA r²SCAN and the screened hybrid HSE06 each relaxed all the atoms, at a fixed lattice. The learned potential PET-MAD proposed the forms. Each defect is in its lowest held charge, and a group such as OH is whole unless a note says otherwise. A layer's band edges are calculated apart, in the same functional on a k-mesh, and lined up by the potential at its inner atoms. They are the bulk material's, and lack a thin layer's confinement, though a monolayer's are those of the lone sheet. A crystal's have r²SCAN's shift from spin–orbit coupling, which nothing else has, and a glass's lie in the tails of its bands. Against 10 measured activation energies of H₂'s reaction with dangling bonds and of the H's loss, with zero-point terms, HSE06 was 0.35 eV off on average (16% of their size). That missed our marks, but beat predicting no change between like cases. The others' mean misses were: HISS 0.36 eV (17%), r²SCAN 0.39 eV (18%). At the Si and Ge of a channel, its barriers counted from H₂ in the gas were on average 0.33 eV too low (21%), and its energies to free an H atom 0.48 eV too high (18%). Some of the measured barriers count from H₂ dissolved in the oxide, which could move that first error by 0.1 eV (6%) either way. Those are all in Si, SiGe, SiC or SiO₂, and no other material's, passivant's or step's energy was checked. r²SCAN's anharmonic X–H stretches were on average 2.6% from 12 measured ones, some of them on free surfaces. That failed our check, as it did no better between like cases than predicting no change. Against 10 measured levels of dangling bonds at Si and SiC under SiO₂, HSE06 was 0.58 eV off on average (28% of the gap). That failed our check, as it did no better between like cases than predicting no change. On Si its +1/0 levels were on average 0.31 eV too low (28%), and its 0/−1 levels 0.13 eV too high (12%). On SiC those of a C adatom over a second-layer C, which may not be the measured centre, were 2.01 eV too high (62%). Against 46 measured levels of main-group defects in bulk crystals, placed in the middle of such stacks' channels, HSE06 gave a value for 43, and was 0.13 eV off on average (7% of the gap). That missed our marks, but beat predicting no change between like cases. Against 24 measured levels of transition metals placed likewise, HSE06 was 0.18 eV off on average (13% of the gap). That passed our check. Against 9 measured levels in insulators, which are less surely assigned, HSE06 gave a value for 7, and was 0.54 eV off on average (8% of the insulator's calculated gap), mostly too low. That missed our marks, but beat predicting no change between like cases. Against 36 measured valence offsets at insulators, HSE06 was 0.73 eV off on average (36% of their size), mostly too low. That missed our marks, but beat predicting no change between like cases. HSE06's isotropic hyperfine couplings were a median of 22% from 9 measured ones. That missed our marks, but beat predicting no change between like cases. On SiO₂ on relaxed Si₀.₇₅Ge₀.₂₅(001): The alloy's order has two planes of pure Si and two of half Ge in turn, which a trend with depth will follow."], "members": [{"member": "Cl", "note": "At mid-gap HSE06 has the charge −1 when bare, and 0 with the passivant. The stack was built round an H atom at this site, so a larger passivant may have less room than one that was there as the insulator grew.", "HSE06": -1.59, "HISS": -1.93, "r²SCAN": -1.69}, {"member": "F", "note": "At mid-gap HSE06 has the charge −1 when bare, and 0 with the passivant. The stack was built round an H atom at this site, so a larger passivant may have less room than one that was there as the insulator grew.", "HSE06": -3.77, "HISS": -4.19, "r²SCAN": -3.78}, {"member": "H", "note": "At mid-gap HSE06 has the charge −1 when bare, and 0 with the passivant.", "HSE06": -0.83, "HISS": -1.1, "r²SCAN": -0.72}, {"member": "N in place of the Ge", "note": "At mid-gap HSE06 has the charge −1 when bare, and 0 with the passivant.", "HSE06": -1.09, "HISS": -1.26, "r²SCAN": -1.09}, {"member": "OH", "note": "At mid-gap HSE06 has the charge −1 when bare, and 0 with the passivant. The stack was built round an H atom at this site, so a larger passivant may have less room than one that was there as the insulator grew. In HSE06's charge −1 the passivant has left the defect's own atoms, and bonds to Si4. In HSE06's charge −2 the passivant has left the defect's own atoms, and bonds to Si4. With the passivant: In HSE06's charge −1 and −2 every held start rebonded, so that the defect left the site at which it was made, or spread into the glass. A level to a charge that stayed includes that rearrangement, which needn't be undone when the carrier returns. With the passivant: In HSE06's charge −1 and −2 the defect's rebonding has left Ge5 short of a bond, about 5 Å away and 0.5 Å into the Si₀.₇₅Ge₀.₂₅ from interface 2, relaxed Si₀.₇₅Ge₀.₂₅(001) under SiO₂. A carrier on such an atom counts as staying at the defect, but the place given and the model of the images don't follow it there. ", "HSE06": -3.06, "HISS": -3.48, "r²SCAN": -3.03}], "agreement": {"margin": 0.05, "all methods": {"on_each_member's_sign": {"agree": 5, "disagree": 0}, "on_each_pair's_order": {"agree": 10, "disagree": 0}}, "HISS against HSE06": {"on_each_member's_sign": {"agree": 5, "disagree": 0}, "on_each_pair's_order": {"agree": 10, "disagree": 0}, "mean_difference": -0.324, "mean_absolute_difference_as_percent_of_the_mean_size": 15.7, "mean_absolute_difference_in_changes_between_members_as_percent_of_their_mean_size": 8.3}, "r²SCAN against HSE06": {"on_each_member's_sign": {"agree": 5, "disagree": 0}, "on_each_pair's_order": {"agree": 10, "disagree": 0}, "mean_difference": 0.006, "mean_absolute_difference_as_percent_of_the_mean_size": 2.4, "mean_absolute_difference_in_changes_between_members_as_percent_of_their_mean_size": 5.9}}}, {"quantity": "the level 0/−1 with the passivant, in eV over the valence edge of Si₀.₇₅Ge₀.₂₅", "methods_and_checks": ["Plane-wave PAW DFT, with waves that fade out about a cutoff of 510 eV and end at 561, the one k-point (¼, ¼, ¼) and 0.01 eV of Gaussian smearing. The meta-GGA r²SCAN and the screened hybrid HSE06 each relaxed all the atoms, at a fixed lattice. The learned potential PET-MAD proposed the forms. Each defect is in its lowest held charge, and a group such as OH is whole unless a note says otherwise. A layer's band edges are calculated apart, in the same functional on a k-mesh, and lined up by the potential at its inner atoms. They are the bulk material's, and lack a thin layer's confinement, though a monolayer's are those of the lone sheet. A crystal's have r²SCAN's shift from spin–orbit coupling, which nothing else has, and a glass's lie in the tails of its bands. Against 10 measured activation energies of H₂'s reaction with dangling bonds and of the H's loss, with zero-point terms, HSE06 was 0.35 eV off on average (16% of their size). That missed our marks, but beat predicting no change between like cases. The others' mean misses were: HISS 0.36 eV (17%), r²SCAN 0.39 eV (18%). At the Si and Ge of a channel, its barriers counted from H₂ in the gas were on average 0.33 eV too low (21%), and its energies to free an H atom 0.48 eV too high (18%). Some of the measured barriers count from H₂ dissolved in the oxide, which could move that first error by 0.1 eV (6%) either way. Those are all in Si, SiGe, SiC or SiO₂, and no other material's, passivant's or step's energy was checked. r²SCAN's anharmonic X–H stretches were on average 2.6% from 12 measured ones, some of them on free surfaces. That failed our check, as it did no better between like cases than predicting no change. Against 10 measured levels of dangling bonds at Si and SiC under SiO₂, HSE06 was 0.58 eV off on average (28% of the gap). That failed our check, as it did no better between like cases than predicting no change. On Si its +1/0 levels were on average 0.31 eV too low (28%), and its 0/−1 levels 0.13 eV too high (12%). On SiC those of a C adatom over a second-layer C, which may not be the measured centre, were 2.01 eV too high (62%). Against 46 measured levels of main-group defects in bulk crystals, placed in the middle of such stacks' channels, HSE06 gave a value for 43, and was 0.13 eV off on average (7% of the gap). That missed our marks, but beat predicting no change between like cases. Against 24 measured levels of transition metals placed likewise, HSE06 was 0.18 eV off on average (13% of the gap). That passed our check. Against 9 measured levels in insulators, which are less surely assigned, HSE06 gave a value for 7, and was 0.54 eV off on average (8% of the insulator's calculated gap), mostly too low. That missed our marks, but beat predicting no change between like cases. Against 36 measured valence offsets at insulators, HSE06 was 0.73 eV off on average (36% of their size), mostly too low. That missed our marks, but beat predicting no change between like cases. HSE06's isotropic hyperfine couplings were a median of 22% from 9 measured ones. That missed our marks, but beat predicting no change between like cases. On SiO₂ on relaxed Si₀.₇₅Ge₀.₂₅(001): The alloy's order has two planes of pure Si and two of half Ge in turn, which a trend with depth will follow."], "members": [{"member": "N in place of the Ge", "note": "In HSE06 these two charges are never the lowest together.", "HSE06": 1.6, "HISS": 1.79, "TASK": 1.19, "r²SCAN": 1.21}, {"member": "OH", "note": "In HSE06 these two charges are never the lowest together. The stack was built round an H atom at this site, so a larger passivant may have less room than one that was there as the insulator grew. In HSE06's charge −1 the passivant has left the defect's own atoms, and bonds to Si4. In HSE06's charge −2 the passivant has left the defect's own atoms, and bonds to Si4. With the passivant: In HSE06's charge −1 and −2 every held start rebonded, so that the defect left the site at which it was made, or spread into the glass. A level to a charge that stayed includes that rearrangement, which needn't be undone when the carrier returns. With the passivant: In HSE06's charge −1 and −2 the defect's rebonding has left Ge5 short of a bond, about 5 Å away and 0.5 Å into the Si₀.₇₅Ge₀.₂₅ from interface 2, relaxed Si₀.₇₅Ge₀.₂₅(001) under SiO₂. A carrier on such an atom counts as staying at the defect, but the place given and the model of the images don't follow it there. ", "HSE06": 1.79, "HISS": 2.05, "TASK": 1.76, "r²SCAN": 1.4}], "agreement": {"margin": 0.05, "HISS against HSE06": {"on_each_member's_sign": {"agree": 2, "disagree": 0}, "on_each_pair's_order": {"agree": 1, "disagree": 0}, "mean_difference": 0.225, "mean_absolute_difference_as_percent_of_the_mean_size": 13.3, "mean_absolute_difference_in_changes_between_members_as_percent_of_their_mean_size": 36.8}, "TASK against HSE06": {"on_each_member's_sign": {"agree": 2, "disagree": 0}, "on_each_pair's_order": {"agree": 1, "disagree": 0}, "mean_difference": -0.22, "mean_absolute_difference_as_percent_of_the_mean_size": 13.0, "mean_absolute_difference_in_changes_between_members_as_percent_of_their_mean_size": 200.0}, "r²SCAN against HSE06": {"on_each_member's_sign": {"agree": 2, "disagree": 0}, "on_each_pair's_order": {"agree": 1, "disagree": 0}, "mean_difference": -0.39, "mean_absolute_difference_as_percent_of_the_mean_size": 23.0, "mean_absolute_difference_in_changes_between_members_as_percent_of_their_mean_size": 0.0}}}, {"quantity": "the level 0/−2 with the passivant, in eV over the valence edge of Si₀.₇₅Ge₀.₂₅", "methods_and_checks": ["Plane-wave PAW DFT, with waves that fade out about a cutoff of 510 eV and end at 561, the one k-point (¼, ¼, ¼) and 0.01 eV of Gaussian smearing. The meta-GGA r²SCAN and the screened hybrid HSE06 each relaxed all the atoms, at a fixed lattice. The learned potential PET-MAD proposed the forms. Each defect is in its lowest held charge, and a group such as OH is whole unless a note says otherwise. A layer's band edges are calculated apart, in the same functional on a k-mesh, and lined up by the potential at its inner atoms. They are the bulk material's, and lack a thin layer's confinement, though a monolayer's are those of the lone sheet. A crystal's have r²SCAN's shift from spin–orbit coupling, which nothing else has, and a glass's lie in the tails of its bands. Against 10 measured activation energies of H₂'s reaction with dangling bonds and of the H's loss, with zero-point terms, HSE06 was 0.35 eV off on average (16% of their size). That missed our marks, but beat predicting no change between like cases. The others' mean misses were: HISS 0.36 eV (17%), r²SCAN 0.39 eV (18%). At the Si and Ge of a channel, its barriers counted from H₂ in the gas were on average 0.33 eV too low (21%), and its energies to free an H atom 0.48 eV too high (18%). Some of the measured barriers count from H₂ dissolved in the oxide, which could move that first error by 0.1 eV (6%) either way. Those are all in Si, SiGe, SiC or SiO₂, and no other material's, passivant's or step's energy was checked. r²SCAN's anharmonic X–H stretches were on average 2.6% from 12 measured ones, some of them on free surfaces. That failed our check, as it did no better between like cases than predicting no change. Against 10 measured levels of dangling bonds at Si and SiC under SiO₂, HSE06 was 0.58 eV off on average (28% of the gap). That failed our check, as it did no better between like cases than predicting no change. On Si its +1/0 levels were on average 0.31 eV too low (28%), and its 0/−1 levels 0.13 eV too high (12%). On SiC those of a C adatom over a second-layer C, which may not be the measured centre, were 2.01 eV too high (62%). Against 46 measured levels of main-group defects in bulk crystals, placed in the middle of such stacks' channels, HSE06 gave a value for 43, and was 0.13 eV off on average (7% of the gap). That missed our marks, but beat predicting no change between like cases. Against 24 measured levels of transition metals placed likewise, HSE06 was 0.18 eV off on average (13% of the gap). That passed our check. Against 9 measured levels in insulators, which are less surely assigned, HSE06 gave a value for 7, and was 0.54 eV off on average (8% of the insulator's calculated gap), mostly too low. That missed our marks, but beat predicting no change between like cases. Against 36 measured valence offsets at insulators, HSE06 was 0.73 eV off on average (36% of their size), mostly too low. That missed our marks, but beat predicting no change between like cases. HSE06's isotropic hyperfine couplings were a median of 22% from 9 measured ones. That missed our marks, but beat predicting no change between like cases. On SiO₂ on relaxed Si₀.₇₅Ge₀.₂₅(001): The alloy's order has two planes of pure Si and two of half Ge in turn, which a trend with depth will follow."], "members": [{"member": "N in place of the Ge", "HSE06": 1.42, "HISS": 1.68, "TASK": 1.14, "r²SCAN": 1.07}, {"member": "OH", "note": "The stack was built round an H atom at this site, so a larger passivant may have less room than one that was there as the insulator grew. In HSE06's charge −1 the passivant has left the defect's own atoms, and bonds to Si4. In HSE06's charge −2 the passivant has left the defect's own atoms, and bonds to Si4. With the passivant: In HSE06's charge −1 and −2 every held start rebonded, so that the defect left the site at which it was made, or spread into the glass. A level to a charge that stayed includes that rearrangement, which needn't be undone when the carrier returns. With the passivant: In HSE06's charge −1 and −2 the defect's rebonding has left Ge5 short of a bond, about 5 Å away and 0.5 Å into the Si₀.₇₅Ge₀.₂₅ from interface 2, relaxed Si₀.₇₅Ge₀.₂₅(001) under SiO₂. A carrier on such an atom counts as staying at the defect, but the place given and the model of the images don't follow it there. ", "HSE06": 1.38, "HISS": 1.68, "TASK": 1.24, "r²SCAN": 1.04}], "agreement": {"margin": 0.05, "HISS against HSE06": {"on_each_member's_sign": {"agree": 2, "disagree": 0}, "on_each_pair's_order": {"agree": 0, "disagree": 0, "too_close_to_tell": 1}, "mean_difference": 0.28, "mean_absolute_difference_as_percent_of_the_mean_size": 20.0, "mean_absolute_difference_in_changes_between_members_as_percent_of_their_mean_size": null}, "TASK against HSE06": {"on_each_member's_sign": {"agree": 2, "disagree": 0}, "on_each_pair's_order": {"agree": 0, "disagree": 0, "too_close_to_tell": 1}, "mean_difference": -0.21, "mean_absolute_difference_as_percent_of_the_mean_size": 15.0, "mean_absolute_difference_in_changes_between_members_as_percent_of_their_mean_size": null}, "r²SCAN against HSE06": {"on_each_member's_sign": {"agree": 2, "disagree": 0}, "on_each_pair's_order": {"agree": 0, "disagree": 0, "too_close_to_tell": 1}, "mean_difference": -0.345, "mean_absolute_difference_as_percent_of_the_mean_size": 24.6, "mean_absolute_difference_in_changes_between_members_as_percent_of_their_mean_size": null}}}, {"quantity": "the level −1/−2 with the passivant, in eV over the valence edge of Si₀.₇₅Ge₀.₂₅", "methods_and_checks": ["Plane-wave PAW DFT, with waves that fade out about a cutoff of 510 eV and end at 561, the one k-point (¼, ¼, ¼) and 0.01 eV of Gaussian smearing. The meta-GGA r²SCAN and the screened hybrid HSE06 each relaxed all the atoms, at a fixed lattice. The learned potential PET-MAD proposed the forms. Each defect is in its lowest held charge, and a group such as OH is whole unless a note says otherwise. A layer's band edges are calculated apart, in the same functional on a k-mesh, and lined up by the potential at its inner atoms. They are the bulk material's, and lack a thin layer's confinement, though a monolayer's are those of the lone sheet. A crystal's have r²SCAN's shift from spin–orbit coupling, which nothing else has, and a glass's lie in the tails of its bands. Against 10 measured activation energies of H₂'s reaction with dangling bonds and of the H's loss, with zero-point terms, HSE06 was 0.35 eV off on average (16% of their size). That missed our marks, but beat predicting no change between like cases. The others' mean misses were: HISS 0.36 eV (17%), r²SCAN 0.39 eV (18%). At the Si and Ge of a channel, its barriers counted from H₂ in the gas were on average 0.33 eV too low (21%), and its energies to free an H atom 0.48 eV too high (18%). Some of the measured barriers count from H₂ dissolved in the oxide, which could move that first error by 0.1 eV (6%) either way. Those are all in Si, SiGe, SiC or SiO₂, and no other material's, passivant's or step's energy was checked. r²SCAN's anharmonic X–H stretches were on average 2.6% from 12 measured ones, some of them on free surfaces. That failed our check, as it did no better between like cases than predicting no change. Against 10 measured levels of dangling bonds at Si and SiC under SiO₂, HSE06 was 0.58 eV off on average (28% of the gap). That failed our check, as it did no better between like cases than predicting no change. On Si its +1/0 levels were on average 0.31 eV too low (28%), and its 0/−1 levels 0.13 eV too high (12%). On SiC those of a C adatom over a second-layer C, which may not be the measured centre, were 2.01 eV too high (62%). Against 46 measured levels of main-group defects in bulk crystals, placed in the middle of such stacks' channels, HSE06 gave a value for 43, and was 0.13 eV off on average (7% of the gap). That missed our marks, but beat predicting no change between like cases. Against 24 measured levels of transition metals placed likewise, HSE06 was 0.18 eV off on average (13% of the gap). That passed our check. Against 9 measured levels in insulators, which are less surely assigned, HSE06 gave a value for 7, and was 0.54 eV off on average (8% of the insulator's calculated gap), mostly too low. That missed our marks, but beat predicting no change between like cases. Against 36 measured valence offsets at insulators, HSE06 was 0.73 eV off on average (36% of their size), mostly too low. That missed our marks, but beat predicting no change between like cases. HSE06's isotropic hyperfine couplings were a median of 22% from 9 measured ones. That missed our marks, but beat predicting no change between like cases. On SiO₂ on relaxed Si₀.₇₅Ge₀.₂₅(001): The alloy's order has two planes of pure Si and two of half Ge in turn, which a trend with depth will follow."], "members": [{"member": "N in place of the Ge", "note": "In HSE06 these two charges are never the lowest together.", "HSE06": 1.24, "HISS": 1.57, "TASK": 1.09, "r²SCAN": 0.93}, {"member": "OH", "note": "In HSE06 these two charges are never the lowest together. The stack was built round an H atom at this site, so a larger passivant may have less room than one that was there as the insulator grew. In HSE06's charge −1 the passivant has left the defect's own atoms, and bonds to Si4. In HSE06's charge −2 the passivant has left the defect's own atoms, and bonds to Si4. With the passivant: In HSE06's charge −1 and −2 every held start rebonded, so that the defect left the site at which it was made, or spread into the glass. A level to a charge that stayed includes that rearrangement, which needn't be undone when the carrier returns. With the passivant: In HSE06's charge −1 and −2 the defect's rebonding has left Ge5 short of a bond, about 5 Å away and 0.5 Å into the Si₀.₇₅Ge₀.₂₅ from interface 2, relaxed Si₀.₇₅Ge₀.₂₅(001) under SiO₂. A carrier on such an atom counts as staying at the defect, but the place given and the model of the images don't follow it there. ", "HSE06": 0.98, "HISS": 1.31, "TASK": 0.72, "r²SCAN": 0.68}], "agreement": {"margin": 0.05, "HISS against HSE06": {"on_each_member's_sign": {"agree": 2, "disagree": 0}, "on_each_pair's_order": {"agree": 1, "disagree": 0}, "mean_difference": 0.33, "mean_absolute_difference_as_percent_of_the_mean_size": 29.7, "mean_absolute_difference_in_changes_between_members_as_percent_of_their_mean_size": 0.0}, "TASK against HSE06": {"on_each_member's_sign": {"agree": 2, "disagree": 0}, "on_each_pair's_order": {"agree": 1, "disagree": 0}, "mean_difference": -0.205, "mean_absolute_difference_as_percent_of_the_mean_size": 18.5, "mean_absolute_difference_in_changes_between_members_as_percent_of_their_mean_size": 42.3}, "r²SCAN against HSE06": {"on_each_member's_sign": {"agree": 2, "disagree": 0}, "on_each_pair's_order": {"agree": 1, "disagree": 0}, "mean_difference": -0.305, "mean_absolute_difference_as_percent_of_the_mean_size": 27.5, "mean_absolute_difference_in_changes_between_members_as_percent_of_their_mean_size": 3.8}}}]}